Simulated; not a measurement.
{"formula": "Rb4(O2)Br3", "space_group": "C2/c", "property": "effective masses", "method": {"name": "r²SCAN+rVV10 without spin–orbit coupling or phonons, as the bare bands' conductivity masses, averaged over each edge's carriers at 300 K", "program": "The DFT code and BoltzTraP2 26.3.1"}, "notes": ["A carrier's mass is the harmonic mean over directions.", "The distance to the next band is the least at one k-point, among the states within 0.1 eV of the edge.", "A density-of-states mass is that of one band with both spins which would hold as many carriers.", "The moments are held in their order, which a real crystal may have lost at 300 K. Another order, even of nearly the same energy, can halve or double a heavy mass.", "Values are capped at 50 mₑ. A heavier mass is only rough, and the interpolation's noise can make it far too light.", "The remaining notes are on the crystal's structure and ground state.", "Where the moments lie on non-metals, the gap in r²SCAN+rVV10 can be far narrower than a hybrid functional's.", "r²SCAN+rVV10 can choose the wrong magnetic order, or give one to a crystal that really has none."], "caution": "Some of these results are doubtful; see the notes after them.", "structure": {"cell": {"a": 15.433, "b": 9.015, "c": 8.636, "beta": 90.07}, "sites": [["Rb", "8f", 0.0662, 0.2249, 0.0177], ["Rb", "8f", 0.2168, 0.4622, 0.3385], ["O", "8f", 0.2494, 0.2842, 0.0686], ["Br", "4e", 0, 0.5232, 0.25], ["Br", "8f", 0.1324, 0.1173, 0.3902]], "relaxed_in": "r²SCAN+rVV10", "starting_structure": "a calculated one from the Alexandria database"}, "values": {"electron_mass_mₑ": "over 50", "electron_masses_by_direction_mₑ": {"along b": "over 50", "at 14° from [10−1]": "over 50", "at 18° from [101]": "over 50"}, "electron_density_of_states_mass_mₑ": 16, "effective_density_of_conduction_states_at_300_K_per_cm3": 1.6e+21, "conduction_bottom_at": "Γ", "distance_to_the_next_conduction_band_of_its_spin_eV": 0.0, "distance_to_the_conduction_bottom_of_the_other_spin_eV": 2.07, "hole_mass_mₑ": "over 50", "hole_masses_by_direction_mₑ": {"along b": 41, "at 2° from c": 41, "at 2° from the normal to the bc plane": "over 50"}, "hole_density_of_states_mass_mₑ": 11, "effective_density_of_valence_states_at_300_K_per_cm3": 9.6e+20, "valence_top_at": "Γ", "distance_to_the_next_valence_band_of_its_spin_eV": 0.0, "distance_to_the_valence_top_of_the_other_spin_eV": 0.45}, "ground_state": {"method": "r²SCAN+rVV10", "program": "dft", "energy_above_hull_meV_per_atom": 42, "magnetic_order": "ferromagnetic", "kind_of_order_is_decided_in_this_method": false}, "notes_on_the_results": {"notes": ["Electrons, whose edge lies at Γ: 130 mₑ along b, 140 at 14° from [10−1] and 340 at 18° from [101], with a harmonic mean of 170. Their density-of-states mass, that of one band with both spins which would hold as many carriers as all their valleys do, is 16.1 mₑ. At the edge's own wavevector, the next band of its spin lies 0.03 eV higher. Among the states within 0.1 eV of the edge, that vertical distance falls to zero. The other spin's edge lies about 2.07 eV higher.", "Holes, whose edge lies at Γ: 40.8 mₑ along b, 41.3 at 2° from c and 480 at 2° from the normal to the bc plane, with a harmonic mean of 59. Their density-of-states mass, that of one band with both spins which would hold as many carriers as all their valleys do, is 11.4 mₑ. At the edge's own wavevector, the next band of its spin lies 0.08 eV lower. Among the states within 0.1 eV of the edge, that vertical distance falls to zero. The other spin's edge lies about 0.45 eV lower.", "The gap of these bands, 1.07 eV, is well under HSE06's, 2.81, so their edges may be other states than the real ones, or have other shapes.", "A check of the slopes at some points suggests that the interpolation makes the holes about 11% too heavy.", "The remaining notes are on the crystal's structure and ground state.", "The magnetic order is undecided, since the lowest states are too close to rank with confidence."], "on_the_method": {"known_error": "We have no test on magnets or on bands as narrow as its electrons' and holes', whose masses depend strongly on the functional, and whose real carriers often hop as small polarons."}}, "run_times": {"this_property": ["r²SCAN+rVV10 single point with band energies, 5 runs (18 atoms, 72 k-points, spin-polarised): from 19 s (bands at 1 k-point) to 2.0 min (bands at 320 k-points) on 16 vCPUs, summing to 4.7 min.", "BoltzTraP2, band interpolation and Boltzmann transport (18 atoms, 6 bands, 44 irreducible k-points): 3 s on 4 vCPUs (Intel Xeon).", "Together these used 75 vCPU-minutes."]}}